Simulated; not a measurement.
{"formula": "BN", "space_group": "P6_3/mmc", "property": "a dopant's or impurity's charge states, levels and formation energy", "of": {"defect": "interstitial Au"}, "series": ["Guests between the atoms in BN (P6_3/mmc)", "Au between the atoms in different crystals"], "results": {"r²SCAN+rVV10": {"method": {"name": "r²SCAN+rVV10 supercell at one k-point, searched from several starting structures in PBEsol, corrected for its size, and set against HSE06's band edges, with the energies of the states that are stable or nearly so from a larger supercell of 200 atoms", "program": "VASP 6.6.1 for the supercells and the alignment of the band edges, and our DFT code for the host's permittivities, gap in HSE06 and competing phases, with our own scripts for the search, the relaxations and the size correction", "known_error": "As it's run here, against 10 measured levels of interstitials (all in Si or Ge), this method was 0.08 eV off on average, or 7% of the gap (18% at worst), where guessing mid-gap is 27% off. Any that it didn't find in the gap (2) count as at its edge. That passed our mark. As it's run here, against 33 measured levels of 4d and 5d metals on a site (21 in Si or Ge), this method was 0.18 eV off on average, or 14% of the gap (35% at worst), and mostly too high, where guessing mid-gap is 26% off. Any that it didn't find in the gap (5) count as at its edge. That passed our mark. The tests of the method as it's run here weren't blind: the calculation, and our rules for which values count, were refined after results on those cases had been seen, though nothing was fitted to them. Formation energies were checked only for 8 interstitial 3d metals in Si, and were 0.43 eV (16%) from measured ones on average, and mostly too low.", "formation_energies": "They are VASP's, all raised by 0.04 eV, which is our DFT code's difference from it on single points at a charge of +1, each with its own elements. That is because VASP's PAW files here are lighter."}, "values": {"host_band_gap_in_HSE06_eV": 5.51, "stable_charges": [1, 0, -1], "transition_levels": [{"charges": "+1/0", "above_valence_band_eV": 3.17, "below_conduction_band_eV": 2.35}, {"charges": "0/-1", "above_valence_band_eV": 3.48, "below_conduction_band_eV": 2.03}], "formation_energy_with_fermi_level_at_valence_band_top_eV": {"+2": 2.76, "+1": 1.94, "0": 5.11, "-1": 8.59, "-2": 14.48}, "formation_energy_with_fermi_level_in_mid_gap_eV": 4.7, "growth_for_these_energies": {"favours_the_defect": "most", "chemical_potentials_from_elements_at_0_K_eV": {"Au": 0.0}, "in_equilibrium_with": ["elemental Au"]}, "unpaired_electrons": {"+1": 0, "0": 1, "-1": 0}, "capture_of_a_carrier": {"charge_before": 0, "captures": "hole", "zero_phonon_line_eV": 3.16, "relaxation_energy_eV": 1.01, "mean_phonon_energy_meV": 79, "huang_rhys_factor": null, "classical_barrier_to_nonradiative_capture_eV": 1.16, "emission_peak_if_radiative_eV": 2.16, "emission_width_at_300_K_eV": 0.7}}, "bader_charges": {"method": "Bader's partition of r²SCAN+rVV10's density in our DFT code, on VASP's structures and spins, in units of e. They are usually much smaller than formal charges.", "by_the_cell's_charge": {"+1": {"guest": 0.37, "nearest_neighbours": [{"element": "B", "count": 2, "mean_charge": 2.27, "in_the_perfect_crystal": 2.31}, {"element": "N", "count": 2, "mean_charge": -2.13, "in_the_perfect_crystal": -2.31}]}, "0": {"guest": -0.08, "nearest_neighbours": [{"element": "B", "count": 4, "mean_charge": 2.26, "in_the_perfect_crystal": 2.31}, {"element": "N", "count": 1, "mean_charge": -2.19, "in_the_perfect_crystal": -2.31}]}, "−1": {"guest": -0.53, "nearest_neighbours": [{"element": "B", "count": 4, "mean_charge": 2.23, "in_the_perfect_crystal": 2.31}, {"element": "N", "count": 1, "mean_charge": -2.26, "in_the_perfect_crystal": -2.31}]}}}, "second_code": {"method": "Our DFT code repeated the stable states in r²SCAN+rVV10 as single points on VASP's structures and spins, with its own PAW files and its own energies of the elements. It then searched each for a lower electronic state, with the spin free and the atoms held. The structures, the band edges, any change in a larger supercell and any hydrogen-like estimate are taken from the first calculation, so those aren't checked.", "levels_above_valence_band": {"(+1/0)": {"VASP_eV": 3.17, "dft_eV": 3.2, "difference_as_percent_of_the_gap": 0.7}, "(0/−1)": {"VASP_eV": 3.48, "dft_eV": 3.5, "difference_as_percent_of_the_gap": 0.3}}, "formation_energy_from_the_elements_in_mid_gap": {"VASP_eV": 4.66, "dft_eV": 4.7, "difference_as_percent": 0.8}, "search_by_charge": {"+1": "It found no state more than 0.05 eV lower.", "0": "It found no state more than 0.05 eV lower.", "−1": "It found no state more than 0.05 eV lower."}}, "g0w0": {"method": "Our DFT code ran G₀W₀ from r²SCAN, without spin–orbit coupling, on the host's own cell, with a k-mesh of 6×6×2, and on the defect's closed shells, with the supercell's 96 sites and one k-point. A closed shell's quasiparticle gives the level with the atoms held, and our own code corrects that for the cell's size, taking its charge as a point. VASP's energy of the relaxation that follows is added where an electron leaves, and subtracted where one arrives. A level that takes several electrons at once is the mean of its steps. These levels weren't converged in the cell's size or checked against measurements, and a d or f level can depend strongly on the functional from which G₀W₀ starts.", "host's_gap_eV": 6.34, "levels": {"(+1/0)": {"r²SCAN+rVV10's_level_as_percent_of_HSE06's_gap": 57, "G₀W₀'s_level_above_its_valence_band_eV": 3.52, "as_percent_of_its_gap": 56, "steps": [{"from_charge": 1, "to_charge": 0, "G₀W₀'s_level_with_the_atoms_held_eV": 4.91, "r²SCAN+rVV10's_relaxation_energy_eV": 1.4, "change_in_a_larger_supercell_eV": 0.01}]}, "(0/−1)": {"r²SCAN+rVV10's_level_as_percent_of_HSE06's_gap": 63, "G₀W₀'s_level_above_its_valence_band_eV": 3.86, "as_percent_of_its_gap": 61, "steps": [{"from_charge": -1, "to_charge": 0, "G₀W₀'s_level_with_the_atoms_held_eV": 3.27, "r²SCAN+rVV10's_relaxation_energy_eV": 0.62, "change_in_a_larger_supercell_eV": -0.03}]}}}}, "HSE06": {"method": {"name": "HSE06 supercell at one k-point, with the atoms relaxed from where r²SCAN+rVV10 left them after a search in PBEsol, and corrected for its size, with r²SCAN+rVV10's changes of energy in a larger supercell of 200 atoms", "program": "Our DFT code, after the semilocal runs in VASP 6.6.1, with our own scripts for the search, the relaxations and the size correction", "known_error": "As it's run here, against 9 measured levels of interstitials (all in Si or Ge), this method was 0.13 eV off on average, or 12% of the gap (28% at worst), where guessing mid-gap is 26% off. Any that it didn't find in the gap (2) count as at its edge. That missed our pass mark, since it lacked over a fifth of the levels. It gave no value for 1 more. As it's run here, against 33 measured levels of 4d and 5d metals on a site (21 in Si or Ge), this method was 0.12 eV off on average, or 10% of the gap (32% at worst), and mostly too high, where guessing mid-gap is 26% off. Any that it didn't find in the gap (6) count as at its edge. That passed our mark. The tests of the method as it's run here weren't blind: the calculation, and our rules for which values count, were refined after results on those cases had been seen, though nothing was fitted to them."}, "values": {"host_band_gap_eV": 5.51, "stable_charges": [1, 0, -1], "transition_levels": [{"charges": "+1/0", "above_valence_band_eV": 3.4, "below_conduction_band_eV": 2.12}, {"charges": "0/-1", "above_valence_band_eV": 3.64, "below_conduction_band_eV": 1.87}], "capture_of_a_carrier": {"charge_before": 0, "captures": "hole", "zero_phonon_line_eV": 3.4, "relaxation_energy_eV": 1.05, "mean_phonon_energy_meV": 86, "huang_rhys_factor": null, "classical_barrier_to_nonradiative_capture_eV": 1.32, "emission_peak_if_radiative_eV": 2.35, "emission_width_at_300_K_eV": 0.73}}}, "DD-RSH-CAM": {"method": {"name": "DD-RSH-CAM supercell at one k-point, with the atoms relaxed from where r²SCAN+rVV10 left them after a search in PBEsol, and corrected for its size, with r²SCAN+rVV10's changes of energy in a larger supercell of 200 atoms", "program": "Our DFT code, after the semilocal runs in VASP 6.6.1, with our own scripts for the search, the relaxations and the size correction", "known_error": "As it's run here, against 9 measured levels of interstitials (all in Si or Ge), this method was 0.23 eV off on average, or 20% of the gap (54% at worst), and mostly too high, where guessing mid-gap is 26% off. Any that it didn't find in the gap (2) count as at its edge. That missed our pass mark, since it lacked over a fifth of the levels. It gave no value for 1 more. As it's run here, against 31 measured levels of 4d and 5d metals on a site (21 in Si or Ge), this method was 0.17 eV off on average, or 13% of the gap (32% at worst), and mostly too high, where guessing mid-gap is 25% off. Any that it didn't find in the gap (6) count as at its edge. That passed our mark. It gave no value for 2 more. The tests of the method as it's run here weren't blind: the calculation, and our rules for which values count, were refined after results on those cases had been seen, though nothing was fitted to them."}, "values": {"host_band_gap_eV": 6.73, "stable_charges": [1, 0, -1], "transition_levels": [{"charges": "+1/0", "above_valence_band_eV": 4.24, "below_conduction_band_eV": 2.49}, {"charges": "0/-1", "above_valence_band_eV": 4.55, "below_conduction_band_eV": 2.18}], "capture_of_a_carrier": {"charge_before": 0, "captures": "hole", "zero_phonon_line_eV": 4.24, "relaxation_energy_eV": 1.12, "mean_phonon_energy_meV": 89, "huang_rhys_factor": null, "classical_barrier_to_nonradiative_capture_eV": 2.17, "emission_peak_if_radiative_eV": 3.12, "emission_width_at_300_K_eV": 0.77}}}}, "agreement": "The functionals r²SCAN+rVV10, HSE06 and DD-RSH-CAM agree that this defect can turn positive (a donor level) or negative (an acceptor level), and that it is stable at a charge of +1, 0 and −1. A level counts here however deep it is, and needn't dope the crystal. Of the levels that can be compared, (+1/0) differs most: r²SCAN+rVV10, HSE06 and DD-RSH-CAM put it 58%, 62% and 63% of the way up their gaps, and differ by 5% of the gap. These results aren't independent: the hybrids start from r²SCAN+rVV10's structures and spins, or from each other's, and try no other charge, and r²SCAN+rVV10 takes HSE06's band edges.", "formation_energy_from_the_elements_in_mid_gap": {"about": "The guest comes from its element at 0 K, and any atom that it replaces returns to its own, so no compound limits their chemical potentials. The Fermi level is in the middle of HSE06's gap, and each method has its own lowest charge there. The elements have r²SCAN's structures and magnetic orders in each method, but for weak moments and moves worth under 0.05 eV, and any change that r²SCAN found in a larger supercell is added in each. Unless it's noted otherwise, the r²SCAN and rev-vdW-DF2 values are VASP's, shifted by our DFT code's difference from it on single points in r²SCAN. The HSE06 value comes from the same code and supercells as its levels, with no dispersion forces. The rev-vdW-DF2 value comes from single points in VASP on r²SCAN's structures and spins, at each charge within 0.5 eV of the lowest in r²SCAN. HSE06's and rev-vdW-DF2's formation energies haven't been checked against measurements.", "r²SCAN+rVV10": {"program": "VASP, shifted towards our DFT code", "charge": 1, "energy_eV": 4.7}, "HSE06": {"program": "our DFT code", "charge": 1, "energy_eV": 4.91, "by_charge_with_fermi_level_at_valence_band_top_eV": {"+1": 2.16, "0": 5.55, "−1": 9.2}}, "rev-vdW-DF2": {"program": "VASP, shifted towards our DFT code", "charge": 1, "energy_eV": 4.62}, "agreement": {"on_the_sign": "they agree", "spread_eV": 0.29, "spread_as_percent_of_the_mean_size": 6}}, "explaining_quantities": {"about": "These are for the first supercell, and the charges that came out stable, except those whose energy is only an estimate. Each functional relaxes from the last one's structure, and stops once it's predicted to gain under 8 meV more (16 in r²SCAN, after its first step), so distances may be a few hundredths of an Å off its own minimum, or still the last one's. One k-point can split bonds that should be equal, by as much as 6% for a soft centre in a narrow gap, and so a splitting of that size doesn't show a real distortion. A guest's move off its site may be false too. Orbitals are Kohn–Sham ones at the supercell's one k-point, which misses the band edges, and count from that functional's own valence-band top with no correction for the cell's charge, so they aren't transition levels. The nearest atoms needn't all be bonded.", "host_band_edges_on_r²SCAN+rVV10's_structure_with_the_mean_potentials_aligned": {"r²SCAN+rVV10": {"valence_band_top_eV": 0.0, "conduction_band_bottom_eV": 4.76}, "HSE06": {"valence_band_top_eV": -0.55, "conduction_band_bottom_eV": 4.96}}, "host_static_permittivity_in_r²SCAN_principal_values": [3.2, 6.3, 6.3], "r²SCAN+rVV10": {"moments_and_shares": "within VASP's atomic spheres", "by_charge": {"+1": {"nearest_atoms_Å": {"N": [2.13, 2.14], "B": [2.28, 2.28]}, "largest_move_of_a_host_atom_Å": 0.52, "the_cell's_moment_μB": 0, "highest_filled_orbital": {"eV": 0.02, "percent_on_the_guest": 20}, "lowest_empty_orbital": {"eV": 3.97, "percent_on_the_guest": 54}}, "0": {"nearest_atoms_Å": {"B": [2.16, 2.46, 2.47, 2.49], "N": [2.27, 2.67, 2.67, 2.68]}, "largest_move_of_a_host_atom_Å": 0.7, "the_cell's_moment_μB": 1, "moment_on_the_guest_μB": 0.3, "highest_filled_orbital": {"eV": 2.31, "percent_on_the_guest": 47}, "lowest_empty_orbital": {"eV": 2.98, "percent_on_the_guest": 49}}, "-1": {"nearest_atoms_Å": {"B": [2.07, 2.41, 2.43, 2.46], "N": [2.38]}, "largest_move_of_a_host_atom_Å": 0.85, "the_cell's_moment_μB": 0, "highest_filled_orbital": {"eV": 2.37, "percent_on_the_guest": 45}, "lowest_empty_orbital": {"eV": 5.01, "percent_on_the_guest": 5}}}}, "HSE06": {"moments_and_shares": "Hirshfeld's and Voronoi's, in our DFT code", "by_charge": {"+1": {"nearest_atoms_Å": {"N": [2.1, 2.11], "B": [2.24, 2.24]}, "largest_move_of_a_host_atom_Å": 0.48, "the_cell's_moment_μB": 0, "highest_filled_orbital": {"eV": 0.07, "percent_on_the_guest": 15}, "lowest_empty_orbital": {"eV": 5.21, "percent_on_the_guest": 29}}, "0": {"nearest_atoms_Å": {"B": [2.12, 2.43, 2.43, 2.46], "N": [2.21, 2.64]}, "largest_move_of_a_host_atom_Å": 0.65, "the_cell's_moment_μB": 1, "moment_on_the_guest_μB": 0.36, "highest_filled_orbital": {"eV": 2.76, "percent_on_the_guest": 33}, "lowest_empty_orbital": {"eV": 4.03, "percent_on_the_guest": 33}}, "-1": {"nearest_atoms_Å": {"B": [2.03, 2.38, 2.4, 2.42], "N": [2.3]}, "largest_move_of_a_host_atom_Å": 0.79, "the_cell's_moment_μB": 0, "highest_filled_orbital": {"eV": 2.73, "percent_on_the_guest": 32}, "lowest_empty_orbital": {"eV": 5.79, "percent_on_the_guest": 3}}}}, "DD-RSH-CAM": {"moments_and_shares": "Hirshfeld's and Voronoi's, in our DFT code", "by_charge": {"+1": {"nearest_atoms_Å": {"N": [2.13, 2.13], "B": [2.25, 2.25]}, "largest_move_of_a_host_atom_Å": 0.49, "the_cell's_moment_μB": 0, "highest_filled_orbital": {"eV": 0.07, "percent_on_the_guest": 14}, "lowest_empty_orbital": {"eV": 6.33, "percent_on_the_guest": 31}}, "0": {"nearest_atoms_Å": {"B": [2.13, 2.45, 2.45, 2.47], "N": [2.23, 2.65, 2.65]}, "largest_move_of_a_host_atom_Å": 0.66, "the_cell's_moment_μB": 1, "moment_on_the_guest_μB": 0.37, "highest_filled_orbital": {"eV": 3.08, "percent_on_the_guest": 35}, "lowest_empty_orbital": {"eV": 5.32, "percent_on_the_guest": 33}}, "-1": {"nearest_atoms_Å": {"B": [2.06, 2.39, 2.41, 2.43], "N": [2.29]}, "largest_move_of_a_host_atom_Å": 0.78, "the_cell's_moment_μB": 0, "highest_filled_orbital": {"eV": 3.15, "percent_on_the_guest": 34}, "lowest_empty_orbital": {"eV": 7.03, "percent_on_the_guest": 2}}}}}, "structure": {"host": {"relaxed_in": "r²SCAN+rVV10", "relaxed_by": "our DFT code", "cell": {"a": 2.501, "c": 6.529}, "sites": [["B", "2c", "1/3", "2/3", 0.25], ["N", "2d", "1/3", "2/3", 0.75]], "starting_structure": "a measured one from the Crystallography Open Database"}, "defect_in_r²SCAN+rVV10": {"supercell_vectors_Å": [[3.751, -6.497, 6.529], [-7.502, 0.0, 6.529], [-5.001, -8.662, 0.0]], "the_16_nearest_atoms_from_the_guest_by_charge_Å": {"+1": [["N", 0.0, -0.7, -2.01], ["N", 0.0, 0.72, 2.01], ["B", 0.0, 0.79, -2.14], ["B", 0.0, -0.77, 2.15], ["B", 1.28, -1.45, -1.9], ["B", -1.28, 1.47, 1.9], ["B", -1.28, -1.45, -1.92], ["B", 1.29, 1.47, 1.92], ["N", -1.27, 1.48, -2.05], ["N", 1.27, -1.46, 2.06], ["N", 1.27, 1.47, -2.07], ["N", -1.27, -1.46, 2.09], ["N", 2.51, -0.71, -1.84], ["N", -2.51, 0.73, 1.85], ["N", -2.51, -0.71, -1.88], ["N", 2.51, 0.73, 1.87]], "0": [["B", -0.02, 0.0, 2.16], ["N", -0.02, 0.0, -2.27], ["B", 1.25, -0.73, -1.99], ["B", -0.02, 1.46, -1.98], ["B", -1.28, -0.73, -2.0], ["N", 1.27, -0.74, 2.23], ["N", -1.3, -0.74, 2.22], ["N", -0.02, 1.48, 2.24], ["N", 2.5, 0.0, -1.85], ["N", -1.27, 2.17, -1.84], ["N", 1.24, -2.17, -1.88], ["N", 1.24, 2.18, -1.88], ["N", -2.53, 0.0, -1.86], ["N", -1.27, -2.17, -1.89], ["B", 1.25, -2.17, 1.98], ["B", 2.5, -0.01, 2.01]], "-1": [["B", -0.02, 0.02, -2.07], ["N", 0.02, -0.02, 2.38], ["B", -1.23, 0.7, 1.96], ["B", 0.02, -1.45, 1.95], ["B", 1.26, 0.7, 1.99], ["N", 1.28, 0.77, -2.32], ["N", -0.01, -1.47, -2.34], ["N", -1.31, 0.77, -2.31], ["N", -2.49, -0.02, 1.83], ["N", -1.24, 2.16, 1.87], ["N", 1.27, -2.19, 1.82], ["N", -1.24, -2.19, 1.86], ["N", 2.53, -0.02, 1.86], ["N", 1.27, 2.16, 1.89], ["B", 2.48, 0.04, -2.04], ["B", 1.22, -2.15, -2.07]]}}}, "notes": {"on all the methods": ["Charges from +3 to −3 were calculated, in a supercell of 96 atoms whose images lie 9.9 Å apart. There, at one mean-value k-point, away from Γ, VASP relaxed 67 defect structures with PBEsol, and then, with r²SCAN+rVV10, the best at each charge that the defect held. A relaxation stops, often at its first step in the second functional, once it is predicted to gain under 4 meV more in the first or 8 meV in the second (16 after its first step), and that gain is counted. One that runs out of steps may have up to 50 meV left. The size correction (after Kumagai and Oba) uses a static permittivity of 3.2 to 6.3 by axis. Of the structures in PBEsol, 40 began from random places, at charges of +1, 0, −1 and −2, and two of these came to no usable end. Where PBEsol left other forms near the best there, the lowest few were relaxed in r²SCAN+rVV10 too. Last, eleven in PBEsol began from the best structure of a nearby charge. That stage, with its finds carried to nearby charges, lowered the first supercell's own state by 0.20 eV at −1.", "Only its likeliest places and some random ones were calculated, so a lower one may have been missed.", "A guest that takes a host atom's site, and leaves that atom between the others, can count as this defect too, but the search often misses such forms. The values aren't compared with those of the two as separate defects, which may cost less.", "Only the nearest neighbours are listed, so longer bonds may be left out.", "Every value leaves out spin–orbit coupling, which in r²SCAN+rVV10 hardly changes the host's gap. It is strong in the 5d shell of Au, so any level or spin that involves that shell is less sure.", "The host was relaxed with its symmetry kept. On a coarser k-mesh that both codes took, VASP's gap with the supercell's PAW files differs from our DFT code's in HSE06 by −0.008 eV (−0.1%), and in DD-RSH-CAM by −0.008 eV (−0.1%).", "DD-RSH-CAM's share of exact exchange comes from the electronic permittivity in r²SCAN, and wasn't made self-consistent. Fitted to the screening in the random-phase approximation on r²SCAN's bands, its inverse range is 1.42 Å⁻¹.", "The search can still miss a lower structure. In 91 settled defects of a random sample, twelve further random starting structures at each charge that they held lowered the least energy at some Fermi level by over 0.1 eV in 11, in r²SCAN's first supercell. The median of those falls was 0.4 eV (17% of the gap), and the largest 1.9 eV. Counting unstable charges too, 27 of 424 states fell by over 0.1 eV. This record's values include no such further random structures.", "At a charge of −1, the stage with random starts replaced the search's earlier state, for a gain of under 0.5 eV. That earlier state didn't go on to any larger supercell or hybrid, where it could be the lower. ", "To scale any error here, 0.1 eV is 1.8% of this crystal's gap in HSE06. The tests and other runs of ours that the methods' notes cite mostly used earlier builds of the programs."], "on r²SCAN+rVV10": ["Aligned by the mean electrostatic potential, HSE06's valence-band top lies 0.55 eV below r²SCAN+rVV10's, and its conduction-band bottom 0.21 eV above r²SCAN+rVV10's, whose gap is 4.76 eV with the supercell's settings. Unless it is said below, a deep level stays put while those edges move, so its depth changes by that edge's shift.", "With r²SCAN+rVV10, VASP also relaxed the states that are stable or nearly so in a larger supercell, of 200 atoms whose images lie 12.5 Å apart, and corrected them likewise. That changed their energies by −0.09 eV at +1, −0.08 eV at 0 and −0.11 eV at −1. The results include those changes, while the structures and the relaxation that follows a capture are the first cell's. Any other charge takes the change of the nearest one that was repeated. Counting from the valence-band top, the first cell alone gave (+1/0) at 3.15 eV; (0/−1) at 3.51 eV.", "At a charge of +1, it has 2 N at 2.14 Å and 2 B at 2.28 Å. At a charge of 0, with one unpaired electron and 43% of the atoms' spin on one Au, it has 4 B at 2.16 to 2.49 Å and 1 N at 2.27 Å, and 3 N atoms have moved 0.5 to 0.7 Å away from it. At a charge of −1, it has 4 B at 2.07 to 2.46 Å and 1 N at 2.38 Å, and one N atom has moved 0.8 Å away from it.", "At a charge of 0 the defect can capture a hole from the valence-band top, which frees 3.16 eV. The atoms then move, by 9.6 amu^½ Å in mass-weighted distance, and give 1.01 eV to phonons, so the emission peaks at 2.16 eV. Of that relaxation, 0.14 eV is the correction for the cell's size, mostly for the ions' polarisation beyond it. The motion and its forces are only those within the cell. By the forces that set off that motion, the phonons' mean energy is 79 meV. That makes the band 0.66 eV wide at half its height in the cold, and 0.70 eV at 300 K. The two states' parabolas cross 1.2 eV up, which is the classical barrier to capture without light. Any error in HSE06's gap passes into these energies. Stiff modes rule the phonons' mean energy, and far softer ones the atoms' motion, so that Huang–Rhys factor can't be trusted. This isn't the light of a transition within Au's own d or f shells, which wasn't calculated. In our tests of an earlier version of this method in GaN, emission peaks were 0.15 to 0.9 eV too low, or 4 to 26% of its gap.", "Each layer's mean position in its plane was held, since in a supercell one defect can make whole layers slide, as it couldn't in a large crystal. Where Au has a partly filled d or f shell, its levels are less sure, since r²SCAN misplaces such a shell.", "With the Fermi level at the valence-band top, the formation energy is 4.78 eV at a charge of +3 and 20.73 eV at −3. By these runs those charges are never stable, and in a larger cell the defect may not keep them.", "At a charge of +2, where it isn't stable, the last carriers may be the band's own, which only so small a cell holds near the defect. The size correction reaches 1.9 eV in the first supercell, so the energy at a charge of +2 is less sure. HSE06 often makes so wide a gap too narrow, by a few tenths of an eV or, in the widest, by over 2 eV, so levels may lie further from one edge or both than is given, and one just inside the true gap may be missed. The edges' error also passes into the formation energies of charged states, and of those with a shallow or localised carrier.", "The chemical potentials rest on energies at 0 K in r²SCAN+rVV10, by our DFT code, of the elements, the host and any competing phases, each relaxed within its symmetry and searched for lower magnetic states in small cells. Those phases were picked from lists of known and predicted crystals by earlier calculations and learned potentials' estimates, so one may have been missed. Unmeasured cells that seem to be only the host with a little of the guest weren't counted."], "on HSE06": ["Our DFT code then relaxed the perfect cell and seven of the defect's structures in HSE06, on the same lattice but without dispersion forces. The perfect cell's atoms hardly moved. The valence-band top is the perfect cell's highest level, moved by HSE06's step from its k-point to the true top, and the gap of 5.5 eV is HSE06's by our DFT code.", "At each structure's end our DFT code searched for a lower electronic state, with the net spin free. The atoms were held in that search, so it can miss a state that is lower only once they have moved. For the states that count it found none more than 0.03 eV lower.", "With r²SCAN+rVV10, VASP also relaxed the states that are stable or nearly so in a larger supercell, of 200 atoms whose images lie 12.5 Å apart, and corrected them likewise. That changed their energies by −0.09 eV at +1, −0.08 eV at 0 and −0.11 eV at −1. HSE06 wasn't run in that cell, and its energies at those charges are given the same changes. Any other charge takes the change of the nearest one that was repeated.", "As the Fermi level rises through the gap, the defect's charge goes from +1 to 0, then −1. (+1/0) lies 3.40 eV above the valence-band top and 2.12 eV below the conduction-band bottom. (0/−1) lies 3.64 eV above the valence-band top and 1.87 eV below the conduction-band bottom.", "Counting from the valence-band top, the study from r²SCAN+rVV10's energies, in the same gap, has (+1/0) at 3.16 eV; (0/−1) at 3.48 eV.", "At a charge of +1, it has 2 N at 2.10 Å and 2 B at 2.24 Å. At a charge of 0, with one unpaired electron and 36% of the atoms' spin on one Au, it has 4 B at 2.12 to 2.46 Å and 1 N at 2.21 Å. At a charge of −1, it has 4 B at 2.03 to 2.42 Å and 1 N at 2.30 Å, and one N atom has moved 0.8 Å away from it.", "The defect's own relaxation in HSE06 gained 0.10 eV at +3, 0.05 eV at +2, 0.03 eV at +1, 0.03 eV at 0, 0.04 eV at −1, 0.03 eV at −2 and 0.03 eV at −3.", "At a charge of 0 the defect can capture a hole from the valence-band top, which frees 3.40 eV. The atoms then move, by 9.6 amu^½ Å in mass-weighted distance, and give 1.05 eV to phonons, so the emission peaks at 2.35 eV. Of that relaxation, 0.14 eV is the correction for the cell's size, mostly for the ions' polarisation beyond it. The motion and its forces are only those within the cell. By the forces that set off that motion, the phonons' mean energy is 86 meV. That makes the band 0.71 eV wide at half its height in the cold, and 0.73 eV at 300 K. The two states' parabolas cross 1.3 eV up, which is the classical barrier to capture without light. Any error in HSE06's gap passes into these energies. Stiff modes rule the phonons' mean energy, and far softer ones the atoms' motion, so that Huang–Rhys factor can't be trusted. This isn't the light of a transition within Au's own d or f shells, which wasn't calculated. This hybrid's light, as it's calculated here, wasn't checked against measurement.", "Each layer's mean position in its plane was held, since in a supercell one defect can make whole layers slide, as it couldn't in a large crystal. Where Au has a partly filled d or f shell, its levels are less sure, since its starting structures and spins come from semilocal functionals, and a hybrid too can misplace such a shell.", "HSE06 often makes so wide a gap too narrow, by a few tenths of an eV or, in the widest, by over 2 eV, so levels may lie further from one edge or both than is given, and one just inside the true gap may be missed."], "on DD-RSH-CAM": ["Our DFT code then relaxed the perfect cell and seven of the defect's structures in DD-RSH-CAM, on the same lattice but without dispersion forces. The perfect cell's atoms hardly moved. The valence-band top is the perfect cell's highest level, moved by DD-RSH-CAM's step from its k-point to the true top, and the gap of 6.7 eV is DD-RSH-CAM's by our DFT code. DD-RSH-CAM's share of exact exchange falls from 100% at short range to 26% at long range, which is the inverse of the crystal's electronic permittivity, and is half way between at 0.3 Å.", "At each structure's end our DFT code searched for a lower electronic state, with the net spin free. The atoms were held in that search, so it can miss a state that is lower only once they have moved. For the states that count it found none more than 0.03 eV lower.", "With r²SCAN+rVV10, VASP also relaxed the states that are stable or nearly so in a larger supercell, of 200 atoms whose images lie 12.5 Å apart, and corrected them likewise. That changed their energies by −0.09 eV at +1, −0.08 eV at 0 and −0.11 eV at −1. DD-RSH-CAM wasn't run in that cell, and its energies at those charges are given the same changes. Any other charge takes the change of the nearest one that was repeated.", "As the Fermi level rises through the gap, the defect's charge goes from +1 to 0, then −1. (+1/0) lies 4.24 eV above the valence-band top and 2.49 eV below the conduction-band bottom. (0/−1) lies 4.55 eV above the valence-band top and 2.18 eV below the conduction-band bottom.", "Counting from the valence-band top, the study from r²SCAN+rVV10's energies, in HSE06's gap of 5.5 eV, has (+1/0) at 3.16 eV; (0/−1) at 3.48 eV. That puts (+1/0) 2.35 eV and (0/−1) 2.03 eV below HSE06's conduction-band bottom.", "At a charge of +1, it has 2 N at 2.13 Å and 2 B at 2.25 Å. At a charge of 0, with one unpaired electron and 37% of the atoms' spin on one Au, it has 4 B at 2.13 to 2.47 Å and 1 N at 2.23 Å. At a charge of −1, it has 4 B at 2.06 to 2.43 Å and 1 N at 2.29 Å, and 2 N atoms have moved 0.6 to 0.8 Å away from it.", "At a charge of −3 it can rearrange, but the best such structure that was found misses being stable by 0.29 eV where it comes nearest: it has 4 B at 2.17 to 2.46 Å, and 2 N atoms have moved 1.1 Å away from it.", "The defect's own relaxation in DD-RSH-CAM gained 0.22 eV at +3, 0.11 eV at +2, 0.05 eV at +1, 0.05 eV at 0, 0.06 eV at −1, 0.05 eV at −2 and 0.07 eV at −3.", "At a charge of 0 the defect can capture a hole from the valence-band top, which frees 4.24 eV. The atoms then move, by 9.6 amu^½ Å in mass-weighted distance, and give 1.12 eV to phonons, so the emission peaks at 3.12 eV. Of that relaxation, 0.15 eV is the correction for the cell's size, mostly for the ions' polarisation beyond it. The motion and its forces are only those within the cell. By the forces that set off that motion, the phonons' mean energy is 89 meV. That makes the band 0.74 eV wide at half its height in the cold, and 0.77 eV at 300 K. The two states' parabolas cross 2.2 eV up, which is the classical barrier to capture without light. Any error in DD-RSH-CAM's gap passes into these energies. Stiff modes rule the phonons' mean energy, and far softer ones the atoms' motion, so that Huang–Rhys factor can't be trusted. This isn't the light of a transition within Au's own d or f shells, which wasn't calculated. This hybrid's light, as it's calculated here, wasn't checked against measurement.", "Each layer's mean position in its plane was held, since in a supercell one defect can make whole layers slide, as it couldn't in a large crystal. Where Au has a partly filled d or f shell, its levels are less sure, since its starting structures and spins come from semilocal functionals, and a hybrid too can misplace such a shell."]}, "run_times": ["HSE06 single point, with a search for lower states, in our DFT code (96 atoms): 127 s on 8 vCPUs (AMD EPYC).", "HSE06 relaxation, with a search for lower states, in our DFT code, 8 runs (96 to 97 atoms): 59 to 697 s each on 8 vCPUs (AMD EPYC).", "HSE06 band edges of the host in our DFT code (4 atoms): 4 s on 16 vCPUs (AMD EPYC).", "DD-RSH-CAM single point, with a search for lower states, in our DFT code (96 atoms): 214 s on 8 vCPUs (AMD EPYC).", "DD-RSH-CAM relaxation, with a search for lower states, in our DFT code, 8 runs (96 to 97 atoms): 92 to 705 s each on 8 vCPUs (AMD EPYC).", "DD-RSH-CAM band edges of the host in our DFT code (4 atoms): 5 s on 16 vCPUs (AMD EPYC).", "HSE06 single point, with a search for lower states, in our DFT code (97 atoms): 8 s on one H200.", "DD-RSH-CAM single point, with a search for lower states, in our DFT code (97 atoms): 11 s on one H200.", "HSE06 single point of a reference in our DFT code (1 atoms): 36 s on 8 vCPUs (AMD EPYC).", "r²SCAN+rVV10 single point, with a search for lower states, in our DFT code, 4 runs (96 to 97 atoms): 40 to 79 s each on 8 vCPUs (AMD EPYC).", "r²SCAN+rVV10 single point of a reference in our DFT code (1 atoms): 5 s on 8 vCPUs (AMD EPYC).", "G₀W₀ of the host in our DFT code (4 atoms): 4 s on 32 vCPUs (AMD EPYC).", "G₀W₀ of a doped supercell in our DFT code, 2 runs (97 atoms): 100 to 114 s each on 16 vCPUs (AMD EPYC)."]}